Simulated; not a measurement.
{"formula": "Ba2RhIr", "space_group": "R3m", "property": "one free layer's structure and bands, and the energy to peel it off the crystal", "method": {"name": "r²SCAN+rVV10", "program": "dft", "known_error": "Layers with moments or a Hubbard U are all but untested against measurement, and in our tests of r²SCAN+rVV10 on others its exfoliation energies lay within the wide scatter of measurements for three crystals and 35% under the one measurement for a fourth, and of gapless layers only graphene has been compared, whose work function it put 0.3 eV too low."}, "notes": ["The layer's values leave out spin–orbit coupling.", "The free layer keeps the order of spins that it has within the crystal, and no other was tried.", "r²SCAN can give a metal moments that the real one lacks, so the layer's may be false, and so may the bands that it has with them.", "The layer was relaxed with about 14 Å of vacuum between its images, keeping its symmetry, and wasn't tested for distortions or unstable vibrations. Its cell is converged to about 0.3% by its stress, with any steps made between relaxations in fixed cells.", "The space group and the ground state are the bulk crystal's, as are the sizes of the errors in the later notes, though their warnings about the method hold for the layer too.", "The remaining notes are on the crystal's structure and ground state.", "The magnetic orders were compared without spin–orbit coupling, which is strong on Rh, and can change which is lowest.", "r²SCAN+rVV10 can give a metal moments that are too large, or that the real one lacks, and can choose the wrong order."], "caution": "Some of these results are doubtful; see the notes after them.", "structure": {"free_layer": {"layer_group_in_its_standard_setting": "p-6m2", "cell": {"a": 4.421, "b": 4.421, "gamma": 120.0}, "columns": ["element", "x", "y", "height_Å", "moment_within_its_sphere_μB"], "atoms": [["Ba", 0.0, 0.0, -2.0, -0.01], ["Ba", 0.0, 0.0, 2.0, -0.01], ["Rh", 0.3333, 0.6667, 0.0, 0.36], ["Ir", 0.6667, 0.3333, 0.0, 0.33]], "relaxed_in": "r²SCAN+rVV10"}, "bulk_crystal": {"cell": {"a": 4.38, "c": 25.591}, "sites": [["Ba", "3a", 0, 0, 0], ["Ba", "3a", 0, 0, 0.1635], ["Rh", "3a", 0, 0, 0.4149], ["Ir", "3a", 0, 0, 0.7485]], "relaxed_in": "r²SCAN+rVV10", "starting_structure": "a calculated one from the Alexandria database"}}, "values": {"exfoliation_energy_meV_per_Å2": 30.2, "exfoliation_energy_meV_per_atom": 126, "layer_band_gap_eV": 0.0, "layer_states_at_fermi_level_per_eV_per_atom": 0.91, "layer_work_function_eV": 2.47, "layer_magnetic_order": "ferromagnetic", "layer_net_moment_μB_per_formula_unit": 0.92, "layer_thickness_between_outermost_nuclei_Å": 4.0, "layer_strain_when_freed_percent": 0.9, "layer_spacing_in_the_crystal_Å": 8.53, "shortest_contact_between_layers_Å": 5.03}, "ground_state": {"method": "r²SCAN+rVV10", "program": "dft", "energy_above_hull_meV_per_atom": 37, "magnetic_order": "ferromagnetic"}, "notes_on_the_results": {"notes": ["Those differ slightly, which adds to the error of any difference between the runs, and can by itself fail a check.", "The shortest contact between the crystal's layers is Ba–Ba, which may be partly a chemical bond, unlike those in the van der Waals crystals of our tests."]}, "run_times": {"this_property": ["r²SCAN+rVV10 single point, 11 runs (4 atoms, 1,352 k-points, spin-polarised): 18 to 90 s each on 16 vCPUs (AMD EPYC), summing to 13 min.", "r²SCAN+rVV10 single point, 2 runs (4 atoms, 169 k-points, spin-polarised, cell with vacuum): 67 to 79 s each on 4 vCPUs (AMD EPYC).", "r²SCAN+rVV10 relaxation in a fixed cell, 3 runs (4 atoms, 169 k-points, spin-polarised, cell with vacuum, 4 steps): 35 s to 1.9 min each on 16 vCPUs (AMD EPYC), summing to 3.8 min.", "r²SCAN+rVV10 relaxation in a fixed cell, with its SCF unconverged (4 atoms, 169 k-points, spin-polarised, cell with vacuum): 84 s on 16 vCPUs (AMD EPYC).", "r²SCAN+rVV10 single point with band energies (4 atoms, 169 k-points, bands at 90 k-points, spin-polarised, cell with vacuum): 42 s on 16 vCPUs (AMD EPYC).", "Together these used 5.1 vCPU-hours."]}}